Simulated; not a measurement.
{"material": "amorphous Ge₄₈Se₃₂Te₂₀", "nominal_atomic_percent": {"Ge": 48.0, "Se": 32.0, "Te": 20.0}, "how_its_cells_were_made": "A learned potential (a NEP) cooled 6 melts of about 100 atoms (starting temperature 1200 K) at 0.7 to 2.1 K/ps, under 0.3 GPa, and another, PET-MAD, annealed them. VASP, in r²SCAN+rVV10 without spin, then relaxed each glass's atoms and volume at 0 K. The melts were cooled under a load, which was chosen to bring six trial glasses near their measured densities. So fast a quench leaves more disorder than a real glass has, and the composition may really crystallise or unmix.", "cells": 6, "density": {"method": "The volume that VASP's r²SCAN+rVV10 gave after the learned potential's quench.", "known_error": "It was about 4% under the measured density in 32 chalcogenide glasses and films.", "g_per_cm3": 5.05}, "thermal_conductivity": {"method": "Calculated by the harmonic theory of Allen and Feldman, in r²SCAN+rVV10 without spin, by our plane-wave PAW DFT code. That relaxed each cell's atoms again at its volume, to 0.003 eV/Å, and found its force constants by perturbation theory, at 300 eV and Γ. They were interpolated to 4×4×4 wavevectors, with the long-ranged forces of the Born charges. Those forces are left out in cells 4 and 5, where the filled and empty levels at that k-point, which may be a defect's, lie within 0.5 eV, and the levels there are smeared by 0.05 eV. A mode's diffusivity sums its couplings to the others by the heat flux, and we gave that sum's delta function a Gaussian's standard deviation of 0.36 to 0.38 meV, which is four spacings of the lower half of the modes. The modes have Bose–Einstein statistics, and the structure is frozen at every temperature. Anharmonicity, the long free paths of sound waves, any electrons' heat and a film's interfaces are left out.", "known_error": "It usually reads low, and it failed its check on changes. For about 35 chalcogenide glasses and films at room temperature, it gave a median of about 0.75 of the measured value, and 0.6 to 1.15 for eight in ten. Most bulk selenides read about 0.7, as did Ge₂Sb₂Te₅, the best-measured film, while one laboratory's films and two Te-rich glasses mostly read high. It followed the changes among bulk Ge–Ga–Se glasses, but among like tellurides it did worse than assuming none. Other temperatures are unchecked, and many such glasses soften or crystallise below 600 K.", "numerical_tests": "In tests on about ten chalcogenide cells, another k-point moved the value at 300 K by up to 4%, and the recommended 500 eV by about 1% at most. Leaving out the Born charges' forces lowered it by 2 to 6%. VASP's force constants, with our own sum, gave 7% more in one cell. Twice the atoms moved GeSe₂'s by −1 ± 3%.", "at_300_k_w_per_m_k": 0.184, "its_standard_error_over_the_cells": 0.007, "by_cell_at_300_k_w_per_m_k": {"1": 0.201, "2": 0.174, "3": 0.206, "4": 0.186, "5": 0.159, "6": 0.175}, "thermal_diffusivity_at_300_k_mm2_per_s": 0.13, "by_temperature_w_per_m_k": {"100 K": 0.166, "150 K": 0.176, "200 K": 0.18, "250 K": 0.182, "300 K": 0.184, "400 K": 0.185, "500 K": 0.185, "600 K": 0.186}}, "minimum_thermal_conductivity": {"method": "Cahill and Pohl's formula, for comparison, with the speeds of sound from Voigt's averages of VASP's r²SCAN+rVV10 elastic constants. For those a learned potential proposed how the ions follow a strain.", "known_error": "It reads high. For about 35 chalcogenides, the value at 300 K was a median 1.3 times the measured one, and 1.1 to 2.1 for eight in ten. Such cells' Young's moduli average about 14% under the measured ones, so the speeds are probably a little low.", "longitudinal_and_transverse_speeds_km_per_s": [2.68, 1.49], "at_300_k_w_per_m_k": 0.33, "at_high_temperature_w_per_m_k": 0.34}, "thermodynamics": {"method": "Our harmonic sums over the same r²SCAN+rVV10 modes of our DFT code, at constant volume.", "known_error": "They weren't checked against measurements. They leave out anharmonicity, expansion, the glass transition and the configurational entropy.", "heat_capacity_j_per_g_k": {"100 K": 0.213, "150 K": 0.249, "200 K": 0.266, "250 K": 0.274, "300 K": 0.279, "400 K": 0.284, "500 K": 0.287, "600 K": 0.288}, "vibrational_entropy_at_300_k_j_per_k_and_mole_of_atoms": 42.2, "zero_point_energy_mev_per_atom": 24.3}, "vibrations": {"method": "Our sums over the same harmonic r²SCAN+rVV10 modes and Allen–Feldman diffusivities of our DFT code, with the cells pooled. A participation ratio is 1 where all atoms share a mode's energy equally.", "known_error": "They weren't checked against measurements. In four cells of various glasses, VASP's wavenumbers agreed within about 5 cm⁻¹ (root mean square). So small a cell describes the lowest band poorly, and overstates a localised mode's participation ratio.", "columns": ["per cent of the modes", "their mean diffusivity in mm²/s", "per cent of the conductivity at 300 K", "their mean participation ratio at Γ", "per cent of the infrared intensity at Γ, by the Born charges of cells 1, 2, 3 and 6"], "by_wavenumber_per_cm": {"0 to 20": [1.6, 0.64, 8.0, 0.29, 0.7], "20 to 40": [7.5, 0.342, 20.5, 0.44, 2.2], "40 to 60": [11.6, 0.242, 22.5, 0.46, 3.9], "60 to 80": [12.8, 0.181, 18.4, 0.49, 5.3], "80 to 100": [11.2, 0.133, 11.8, 0.45, 6.2], "100 to 120": [7.3, 0.089, 5.1, 0.33, 8.3], "120 to 140": [5.9, 0.066, 3.0, 0.25, 7.8], "140 to 160": [6.0, 0.054, 2.5, 0.22, 10.9], "160 to 180": [6.3, 0.044, 2.1, 0.2, 11.1], "180 to 200": [7.1, 0.045, 2.4, 0.2, 13.4], "200 to 220": [6.5, 0.031, 1.5, 0.16, 9.1], "220 to 240": [5.9, 0.032, 1.4, 0.15, 8.7], "240 to 260": [4.3, 0.018, 0.6, 0.11, 5.4], "260 to 280": [4.0, 0.011, 0.3, 0.08, 4.1], "280 to 300": [1.7, 0.004, 0.0, 0.04, 2.7], "300 to 320": [0.2, 0.003, 0.0, 0.04, 0.3]}}, "dielectric_response": {"method": "Perturbation theory in r²SCAN+rVV10 by our DFT code, on one shifted k-point, with the ions' part from the harmonic modes at Γ. One soft mode can dominate that part in a cell, so these are medians over cells 1, 2, 3 and 6.", "known_error": "These weren't checked against measurements, and defect levels in a quenched cell's gap can inflate them. In 99 chalcogenide cells the electronic constant was a median 6% above that of a method in VASP, and the static one 9%. In cells 1, 2, 3 and 6, the program warned that the k-points may be too few for this response.", "electronic_dielectric_constant": 14.0, "static_dielectric_constant": 29.6, "mean_born_charges_e": {"Ge": 2.16, "Se": -2.14, "Te": -1.75}}, "notes_on_the_results": {"remarks": ["1 of the 6 melts showed Bragg peaks at first, and ended amorphous only when cooled again, faster."]}, "run_times": ["r²SCAN+rVV10 relaxation, perturbation theory with a field and Allen–Feldman sums in our DFT code, 4 runs (100 atoms): 907 to 1,195 s each on 16 vCPUs (AMD EPYC).", "r²SCAN+rVV10 relaxation, perturbation theory and Allen–Feldman sums in our DFT code, 2 runs (100 atoms): 803 to 1,016 s each on 16 vCPUs (AMD EPYC)."]}